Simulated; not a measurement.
{"formula": "Ba4HfO6", "space_group": "R-3c", "property": "band gap", "method": {"name": "HSE06, without phonons or spin–orbit coupling, but for the values that name the coupling", "program": "dft"}, "notes": ["The change that spin–orbit coupling makes to the gap is from HSE06 made self-consistent with it."], "values": {"band_gap_eV": 4.51, "gap_type": "direct", "valence_top_at": "Γ", "conduction_bottom_at": "Γ", "least_direct_gap_eV": 4.51, "band_gap_with_spin_orbit_eV": 4.5, "least_direct_gap_with_spin_orbit_eV": 4.5}, "structure": {"cell": {"a": 10.391, "c": 12.909}, "sites": [["Ba", "6a", 0, 0, 0.25], ["Ba", "18e", 0.3612, 0, 0.25], ["Hf", "6b", 0, 0, 0], ["O", "36f", 0.0229, 0.1762, 0.4043]], "relaxed_in": "r²SCAN", "starting_structure": "a calculated one from the Alexandria database"}, "ground_state": {"method": "r²SCAN", "program": "dft", "energy_above_hull_meV_per_atom": 58, "band_gap_eV": 3.52, "band_gap_with_spin_orbit_eV": 3.51, "magnetic_order": "none"}, "notes_on_the_results": {"on_the_method": {"known_error": "In our tests on crystals other than halides to which it gave 4 to 6 eV, HSE06 missed 14 measured band gaps by 0.4 eV on average, nearly always too narrow, and 28 edges of absorption by as much, either way."}}, "run_times": {"this_property": ["HSE06 single point with band energies (22 atoms, 3×3×3 k-mesh, bands at 3 k-points): 23 s on 16 vCPUs (AMD EPYC).", "HSE06 single point (22 atoms, 3×3×3 k-mesh): 18 s on 16 vCPUs (AMD EPYC).", "HSE06+SOC single point (22 atoms, 3×3×3 k-mesh): 99 s on 32 vCPUs (AMD EPYC).", "Together these used 64 vCPU-minutes."]}}